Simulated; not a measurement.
{"formula": "SrPaCl6", "space_group": "R-3", "property": "band gap and magnetic moments under pressure", "method": {"name": "r²SCAN+rVV10, from cells of slightly less and more volume with the shape and atoms relaxed, at 0 K", "program": "dft", "known_error": "In our tests of r²SCAN on nine mostly stiff crystals without moments, the gap's dE/d ln V was on average 1.0 eV from the measured one and its dE/dP 7 meV per GPa, though a soft crystal's error per GPa can be many times that, and those tests say nothing of a magnet's slopes."}, "notes": ["The slopes leave out spin–orbit coupling, which can change them.", "The remaining notes are on the crystal's structure and ground state.", "Few compounds of Pa have been made, so a missing competing phase is likelier than usual.", "A partly filled 5f shell has several states in r²SCAN, and a calculation can end in one that is up to 0.1 eV per atom above the lowest, with another gap and another ranking of the magnetic orders.", "r²SCAN puts the filled 5f levels of protactinium too high and the empty ones too low, so the real gap may be much wider than r²SCAN's, as it was by 1.5 to 2 eV in our tests of three dioxides.", "With spin–orbit coupling a gap in r²SCAN+rVV10 is usually too narrow, so it needn't be nearer the real one than the gap without.", "r²SCAN+rVV10 can choose the wrong magnetic order, or give one to a crystal that really has none."], "caution": "Some of these results are doubtful; see the notes after them.", "values": {"gap_slope_with_pressure_meV_per_GPa": -12.0, "gap_slope_with_log_volume_eV": 0.22, "least_direct_gap_slope_with_log_volume_eV": 0.22, "log_moment_slope_with_log_volume": 0.02, "hydrostatic_bulk_modulus_GPa": 18.3}, "structure": {"cell": {"a": 6.671, "c": 19.072}, "sites": [["Sr", "3a", 0, 0, 0], ["Pa", "3b", 0, 0, 0.5], ["Cl", "18f", -0.0242, 0.3119, 0.5802]], "relaxed_in": "r²SCAN+rVV10", "starting_structure": "a calculated one from the Alexandria database"}, "ground_state": {"method": "r²SCAN+rVV10", "program": "dft", "energy_above_hull_meV_per_atom": 40, "band_gap_eV": 1.28, "band_gap_with_spin_orbit_eV": 1.06, "magnetic_order": "ferromagnetic", "kind_of_order_is_decided_in_this_method": false}, "notes_on_the_results": {"notes": ["With 2% less and more volume (steps of 0.02 in ln V), and the shape and atoms relaxed, in the same magnetic order, the pressure changes by +0.40 and −0.33 GPa, which is a bulk modulus of 18.3 GPa. Each 1% of volume changes a by 0.33% and c by 0.33%.", "The r²SCAN+rVV10 gap changes by −5 meV when squeezed and by +4 meV when stretched, so dE/d ln V is 0.22 eV and dE/dP is −12.0 meV per GPa.", "The gap stays direct, so the least direct gap has nearly the same slope.", "The integral of the spin density's size, which is 0.16 μB per atom, changes by −0.05% when squeezed and by +0.04% when stretched, so d ln m/d ln V is 0.02. The net moment doesn't change.", "A slope of under 1 eV in the volume is within the method's error, so even its sign is unsure.", "The remaining notes are on the crystal's structure and ground state.", "The ground state's moments on protactinium are the spins alone, without the orbital moments that spin–orbit coupling brings. The real moments on protactinium, and their order, may be quite different, or they may vanish.", "The magnetic order is undecided, since the lowest states are too close to rank with confidence."]}, "run_times": {"this_property": ["r²SCAN+rVV10 relaxation in a fixed cell, 7 runs (8 atoms, 196 k-points, spin-polarised): from 29 s (1 step) to 72 s (3 steps) on 16 vCPUs (Intel Xeon), summing to 5.3 min.", "r²SCAN+rVV10 single point with band energies, 3 runs (8 atoms, 196 k-points, bands at 40 k-points, spin-polarised): 8 to 15 s each on 16 vCPUs (Intel Xeon), summing to 33 s.", "Together these used 93 vCPU-minutes."]}}